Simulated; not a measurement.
{"formula": "Na5Tb4Si4O16F", "space_group": "I-4", "property": "vacancy", "of": {"defect": "F vacancy", "charge": 0}, "method": {"name": "r²SCAN supercell, relaxed in a fixed cell", "program": "our DFT code", "known_error": "In 25 pure metals the vacancy's energy was 0.3 eV from the measured one on average and up to 1.1 eV off, and five vacancies other than O's in compounds with a gap were 0.2 to 1.1 eV too low; no alloy or metallic compound was checked, and of magnetic compounds only two oxides, whose O vacancies were 0.3 and 0.9 eV too high."}, "notes": ["It is in a supercell of 90 atoms that repeats every 11.5 Å.", "The 4f electrons of Tb are held in the core, so a vacancy's electrons or holes can't change their number here. If they do in the real crystal, the vacancy takes less energy.", "In the compound the chemical potential of F is at most its element's, and wherever it is lower, the vacancy costs less by as much.", "Only the neutral defect was calculated, though in a crystal with a gap a charged one may cost less.", "The remaining notes are on the crystal's structure and ground state.", "Tb is calculated as trivalent, with its 4f electrons held in the core, so their moment and levels are left out. Its PAW file is pslibrary's, regenerated with an added f projector that was set by agreement with VASP.", "Tb's filled 4f level can really lie above the anions' bands, and narrow the gap greatly.", "The gap in r²SCAN is usually too narrow, unless a real 4f level lies inside it."], "values": {"formation_energy_with_its_atom_put_in_its_element_eV": 6.75, "the_same_with_no_atom_moved_eV": 6.77, "element_as": "F₂ molecules", "change_of_net_moment_without_4f_moments_muB": 1.0}, "structure": {"cell": {"a": 11.59, "c": 5.411}, "sites": [["Na", "2a", 0, 0, 0], ["Na", "8g", 0.0891, 0.3945, 0.4889], ["Tb", "8g", 0.1157, 0.8177, 0.4761], ["Si", "8g", 0.1036, 0.2471, 0.9891], ["O", "8g", 0.0339, 0.208, 0.7416], ["O", "8g", 0.0486, 0.1853, 0.2313], ["O", "8g", 0.1092, 0.3869, 0.0191], ["O", "8g", 0.2032, 0.7644, 0.0657], ["F", "2b", 0, 0, 0.5]], "relaxed_in": "r²SCAN", "starting_structure": "a calculated one from the Materials Project"}, "ground_state": {"method": "r²SCAN", "program": "our DFT code", "energy_above_hull_meV_per_atom": 0, "magnetic_order_without_4f_moments": "none"}, "notes_on_the_results": {"notes": ["Relaxing moves the nearest atoms: 4 Tb by 0.01 Å outwards; 8 O by 0.02 Å inwards; 2 Na by 0.06 Å outwards.", "The crystal's gap in r²SCAN is 5.62 eV, and the vacancy leaves 1.0 electrons in it, about 4.0 eV above the valence band. Its empty levels lie down to about 0.2 eV under the conduction band.", "A learned potential (PET-OMat) gave DFT its first guess, and found no other low minimum by pushing the atoms around this vacancy."]}, "run_times": {"this_property": ["The learned potential PET-OMat, relaxations of a supercell with a vacancy (89 atoms, 1 defect position): 77 s on 16 vCPUs (AMD EPYC).", "Our DFT code, r²SCAN relaxation in a fixed cell, 3 runs (2×2×2 k-mesh, 5 steps): from 18 s (90 atoms) to 26 s (89 atoms, spin-polarised) on 16 vCPUs (AMD EPYC), summing to 63 s.", "Our DFT code, r²SCAN single point, 4 runs (89 atoms, spin-polarised): from 18 s (2×2×2 k-mesh) to 37 s (16 k-points) on 16 vCPUs, summing to 99 s.", "Our DFT code, r²SCAN single point, 2 runs (30 atoms): 18 s (24 k-points) and 25 s (48 k-points) on 4 vCPUs (Intel Xeon).", "Together these used 67 vCPU-minutes.", "Its runs, timed or not, include those on the perfect crystal, but not any shared ones behind its element's energy."]}}